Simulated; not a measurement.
{"formula": "LiDyS2", "space_group": "R-3m", "property": "Seebeck coefficient against doping and temperature", "of": {"carriers": "holes"}, "method": {"name": "Boltzmann equation at a constant relaxation time, on HSE06's bands without spin–orbit coupling, as our own script fitted them to its levels and r²SCAN's", "program": "Our DFT code and BoltzTraP2 26.3.1", "known_error": "In our only tests with gaps over 1 eV in r²SCAN, on three oxides and TiCoSb, whose gaps reach 2.2 eV, it fell short of all 14 measured coefficients, typically by a third. Those tests were with spin–orbit coupling."}, "notes": ["BoltzTraP2 interpolated the bands from 306 k-points that symmetry leaves distinct, and misses further points near the edges by about 3 meV.", "Each mass is that of one parabolic band with as many holes and the same conductivity or Seebeck coefficient.", "The values without an axis are for grains of all orientations side by side.", "While one sign of carrier conducts, the coefficient depends on how the relaxation time changes with energy, and not on its length. The second set of values has scattering in proportion to the density of states, which in doped crystals missed measurements by more, nearly always falling short, and sometimes had the wrong sign.", "Doping only moves the Fermi level in the static crystal's bands, which is crude at 10²¹ per cm³. Phonon drag and polarons are left out, and whether the crystal can be so doped or so heated isn't calculated.", "The remaining notes are on the crystal's structure and ground state.", "Dy is calculated as trivalent, with its 4f electrons held in the core, so their moment and levels are left out. Its PAW file is pslibrary's, regenerated with an added f projector that was set by agreement with VASP.", "The gap in r²SCAN is usually too narrow, but the 4f levels that are left out, above all Pr's and Tb's, can really lie inside a wide gap, and make the real one narrower still."], "caution": "Some of these results are doubtful; see the notes after them.", "values": {"net_doping_per_cm3": [1e+18, 1e+19, 1e+20, 1e+21], "seebeck_coefficient_microvolt_per_K": {"300 K": [572, 373, 176, 55], "600 K": [647, 449, 254, 106], "900 K": [708, 510, 315, 150]}, "seebeck_coefficient_with_scattering_by_density_of_states_microvolt_per_K": {"300 K": [563, 364, 164, 10], "600 K": [611, 412, 213, 42], "900 K": [649, 450, 252, 77]}, "seebeck_coefficient_by_axis_microvolt_per_K": {"a": {"300 K": [602, 403, 205, 76], "600 K": [692, 494, 298, 135], "900 K": [755, 557, 360, 178]}, "c": {"300 K": [560, 361, 162, 28], "600 K": [619, 421, 224, 65], "900 K": [666, 468, 271, 103]}}, "conductivity_over_relaxation_time_1e18_per_ohm_m_s": {"300 K": [0.031, 0.31, 3.1, 27], "600 K": [0.03, 0.3, 3.0, 27], "900 K": [0.028, 0.28, 2.8, 26]}, "conductivity_over_relaxation_time_by_axis_1e18_per_ohm_m_s": {"a": {"300 K": [0.013, 0.14, 1.5, 23], "600 K": [0.017, 0.17, 1.8, 24], "900 K": [0.02, 0.2, 2.1, 24]}, "c": {"300 K": [0.067, 0.67, 6.4, 36], "600 K": [0.055, 0.55, 5.3, 33], "900 K": [0.044, 0.44, 4.2, 30]}}, "fermi_level_below_the_valence_band_top_eV": {"300 K": [-0.12, -0.06, 0.01, 0.19], "600 K": [-0.28, -0.16, -0.03, 0.18], "900 K": [-0.46, -0.28, -0.1, 0.15]}, "conductivity_mass_in_electron_masses": {"300 K": [0.9, 0.9, 0.9, 1.0], "600 K": [0.94, 0.94, 0.95, 1.1], "900 K": [1.0, 1.0, 1.0, 1.1]}, "seebeck_mass_in_electron_masses": {"300 K": [1.8, 1.8, 1.7, 1.9], "600 K": [1.6, 1.6, 1.6, 1.9], "900 K": [1.8, 1.8, 1.8, 2.0]}, "highest_power_factor_over_relaxation_time_1e10_W_per_m_K2_s": {"300 K": 9.7, "600 K": 30, "900 K": 58}, "doping_at_that_power_factor_per_cm3": {"300 K": 1e+20, "600 K": 1e+21, "900 K": 1e+21}, "seebeck_coefficient_at_that_power_factor_microvolt_per_K": {"300 K": 169, "600 K": 106, "900 K": 150}, "gap_of_these_bands_eV": 2.84}, "structure": {"cell": {"a": 3.903, "c": 18.51}, "sites": [["Li", "3a", 0, 0, 0], ["Dy", "3b", 0, 0, 0.5], ["S", "6c", 0, 0, 0.2498]], "relaxed_in": "r²SCAN", "starting_structure": "a calculated one from the Materials Project"}, "ground_state": {"method": "r²SCAN", "program": "our DFT code", "energy_above_hull_meV_per_atom": 0, "magnetic_order_without_4f_moments": "none"}, "notes_on_the_results": {"notes": ["The bands are r²SCAN's, corrected by a fit to HSE06's own levels at 58 k-points. Near the edges the fit misses a point that is left out of it by about 1 meV, on average.", "The bands have a gap of 2.84 eV, against a gap of 2.33 eV in r²SCAN. The 4f electrons of Dy are held in the core. That leaves out their moments, which would scatter the carriers, and their levels, which may lie in the gap and trap them.", "Within 0.3 eV of their top, the valence bands have maxima at Γ (one valley) and at Γ (one valley, shared by 2 bands, 0.15 eV lower).", "These bands leave out spin–orbit coupling, which our DFT code can't give with the PAW files that we made to hold 4f in the core. It would change the coefficient wherever it splits or moves a band's edge. In VASP's r²SCAN, the bands have a gap of 2.33 eV with it, and a gap of 2.35 eV without.", "The highest power factor is sought among the dopings of 10¹⁷ to 10²¹ per cm³ that give the coefficient the carriers' own sign, and leave the Fermi level within 0.5 eV of the gap. At 600 and 900 K it is still rising at one of those limits.", "The remaining notes are on the crystal's structure and ground state.", "Only estimates put some other structures of this formula higher, so one may still be lower. They rest partly on a stored DFT result in VASP's r²SCAN, shifted by a fit to the scale of our DFT code's r²SCAN, and partly on a structure that a learned potential relaxed, and DFT didn't."]}, "run_times": {"this_property": ["Our DFT code, r²SCAN single point with band energies, 4 runs (4 atoms, 108 k-points): from 5 s (bands at 58 k-points) to 9 s (bands at 163 k-points) on 4 vCPUs (AMD EPYC), summing to 24 s.", "Gaussian-process model of a hybrid's correction to the bands, 3 runs: 1 to 3 s each on 4 vCPUs (Intel Xeon), summing to 6 s.", "Our DFT code, HSE06 single point with band energies, 2 runs (4 atoms, 64 k-points, light settings): 49 s (bands at 20 k-points) and 81 s (bands at 28 k-points) on 16 vCPUs (AMD EPYC).", "BoltzTraP2, band interpolation and Boltzmann transport (4 atoms, 4 bands, 306 irreducible k-points): 7 s on 4 vCPUs (Intel Xeon).", "BoltzTraP2, band interpolation and search for valleys (4 atoms, 4 bands, 306 irreducible k-points): 5 s on 4 vCPUs (Intel Xeon).", "Together these used 37 vCPU-minutes."]}}